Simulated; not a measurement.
{"film": "amorphous Ga–Zn oxide (Ga:Zn = 1:5)", "defect": "an oxygen vacancy", "series": "Oxygen vacancies in amorphous Ga–Zn oxide (Ga:Zn = 1:5), from site to site", "method": "Plane-wave PAW DFT in our DFT code, at the one k-point (¼, ¼, ¼) and at the film's own fixed lattice. r²SCAN found the structures, with the middle of a smooth cutoff at 330 eV in the searches and then at 540 eV. HSE06, DD-PBE0 and HISS are single points at those structures, at 510 eV. DD-PBE0 has 1/ε∞ = 0.288 of exact exchange, by the film's calculated ε∞, and HISS is a double range-separated hybrid. An even number of electrons was relaxed without spin, and then tested for a lower magnetic state in r²SCAN, but in the hybrids only at saddles with a narrow gap. \"HSE06, relaxed\" is no single point, but has each structure converged again in HSE06. At each charge DFT relaxed starting structures about the site, and for a full shell that stayed there a learned potential proposed more. The lowest form at the site was taken, which needn't be the lowest in the cell. Where hops were searched, it then settled, step by step, into any lower minimum that it reaches with its electrons kept, either over less than 0.2 eV or, if that minimum is no hop away, by a way no higher than its lowest hop. Values are for the settled form unless they say otherwise. A vacancy lies at that O site of the perfect film which is left over when all O are matched to those by the least movement, so it can move while trapped electrons stay on some of the same metals. An ionised one often settles at another site, and its main level then includes that move. Annealing, which wasn't done, would let an ionised one find lower sites and the glass close up further about it, and so raise its levels. A formation energy has the Fermi level at the conduction edge, counts O from ½O₂ and H from ½H₂ at rest, and has Kumagai and Oba's correction for a charge's images. A level (q/q′) is the Fermi level at which those charges tie. Levels are counted from the same method's conduction edge in the perfect cell, with its atoms at rest, so a negative one is in the gap and a positive one in the band. That edge is at Γ, from a 2×2×2 mesh. Electrons that spread over more than a quarter of the atoms are the band's, and give no value. Atoms' shares and charges, lengths and harmonic wavenumbers are r²SCAN's. A free energy adds the ideal gas and three modes for each atom that comes or goes, and no other change in the film's vibrations or edges. To see whether the glass itself had relaxed, each full shell's form was undone, with any missing O put back in the best of up to 25 holes. A form one hop away wasn't, and may include such a gain. It's the end of one of the lowest few hops, and others may end lower. In, Ga and Zn count as bonded to O within 2.65, 2.35 and 2.5 Å, and to H within 2.45, 2.2 and 2.25. A bond to O is broken or made if it passes that by 0.15 Å on both sides. Coordinates are in Å from the O, the vacant site, the H or the middle of two H.", "film's_making": "The film is modelled by 7 cubic, periodic and stoichiometric cells of 150 atoms, with no surface and no hydrogen of their own. A learned potential cooled each from a melt, at 30 K/ps from 1,900 to 700 K, at no pressure. Most compositions were cooled more slowly, but those like this one then tend to crystallise. 1 more of this film's cells was dropped for beginning to crystallise. r²SCAN relaxed the cells to zero pressure, though a cube keeps a shear stress of about 1 GPa, and aged them: it put a vacancy (neutral, and +2) or a proton at each O, or a hydride beside each metal atom, relaxed, undid that and relaxed again, and kept any form that was over 0.04 eV lower with no O–O or metal–metal bond. A wider search can still find lower ones. A sputtered or ALD film isn't made so, and its structure may differ.", "known_errors": "At 34 sites r²SCAN's search was repeated with twice the effort and another seed. Of their 60 forms, 49 kept their energy within 0.05 eV. Seven came out lower, by up to 0.4 eV (about 30% of r²SCAN's gap), and four higher, by up to 0.75. Forms in five compositions were relaxed again in cells eight times as large, in r²SCAN at the lower cutoff and with no new search. Some bare vacancies then gave their electrons to the band, and fell by 0.4 to 1.5 eV (30% of r²SCAN's gap or more), so the small cell can hold forms that a film wouldn't. They were all three neutral ones whose filled level lay within 0.3 eV of the conduction edge, three of 13 from there to 0.7, and seven of nine at +1 within 0.6, but none of 13 deeper forms. With electrons kept at the defect, 39 levels moved by 0.05 eV (root mean square; 4% of that gap), and 81 formation energies by 0.06, but 20 others, in which more than five atoms move over 0.5 Å, by 0.18 (15%). At the same structures, 16 r²SCAN levels differed in VASP by 0.04 eV, and 40 formation energies by 0.07 (root mean squares; 3 and 5% of the gap). From each method's conduction edge, 29 levels lay on average 0.57 eV higher in r²SCAN than in the RPA with G₀W₀'s edge, and 0.40 higher in HSE06 (19 and 14% of G₀W₀'s gap). DD-PBE0's and HISS's differed from the RPA's by 2 and 5% of it (root mean squares), though their gaps are 17% wider. Where the ionised vacancy barely stays at its site, how far it settles depends on the search. ", "lab_check": "We found no measured thermodynamic level or formation energy of this defect in an amorphous film, so those and their trends with composition are unchecked. In crystalline ZnO, each method makes the vacancy deep, with no stable +1 charge, as is observed. Its filled level's depth there was 32% (1.0 eV) less than its absorption peak's energy in HSE06, which misses our bar of 0.8 eV, and 9 to 11% less in DD-PBE0 and HISS. With no bar set, 53 neutral vacancies' filled levels in amorphous InGaZnO₄ were compared with the mean optical depths of states in two sorts of transistor, which were put down to vacancies only by comparison with DFT. On average HSE06's were 17 and 31% too shallow, DD-PBE0's 36 and 13% too deep, and HISS's within 15%. HSE06's gap of amorphous InGaZnO₄ is 21% under measured ones, and DD-PBE0's and HISS's are 8 to 9% over.", "cell": {"atoms": "Ga12 Zn60 O78", "side_Å": 12.29, "film's_density_g/cm³": 5.27}, "site": "cell 7, site 124 (Zn4), an O that was chosen at random, apart from its cell's others", "that_O_in_the_perfect_film": {"its_metals_(and_how_many_O_each_has)": "Zn at 1.94 Å (4 O), Zn at 1.95 Å (4 O), Zn at 2.00 Å (4 O), Zn at 2.16 Å (5 O)", "Bader_charge_e": -1.29, "electron's_potential_energy_over_the_mean_at_O_eV": 0.21, "atoms_within_3.5_Å_xyz": "O 0.00 0.00 0.00; Zn -0.17 0.96 1.68; Zn -1.61 -1.10 -0.16; Zn 1.91 -0.49 -0.35; Zn -0.87 1.16 -1.60; Zn 0.46 -1.32 -2.55; O -0.80 -2.50 -1.35; O -2.75 0.17 -1.18; O 0.47 2.56 -1.49; O 2.04 -0.01 -2.32; O -0.61 2.84 1.24; O 1.85 -2.41 -0.87; O 1.29 0.62 2.94; O -0.93 -0.02 -3.25; O -2.45 -1.97 1.37; O -1.87 0.82 2.78; O 3.44 0.30 0.46"}, "cell's_gap_eV": {"r²SCAN": 1.29, "HSE06": 2.47, "DD-PBE0": 3.54, "HISS": 3.37, "HSE06, relaxed": 2.52}, "calculated_static_permittivity_in_the_correction": 11.1, "charges": [{"charge": "+2", "starting_structures": "29, of which 2 went to another place or bonding", "film's_change": {"furthest_move": "O by 1.47 Å", "move_over_0.5_Å": "9 O and 11 Zn", "bonds_broken": "6 Zn–O", "bonds_made": "8 Zn–O"}, "atoms_within_3.5_Å_xyz": "Zn -0.72 0.83 1.62; O -1.93 0.47 -0.02; Zn -1.00 1.14 -1.63; O 0.60 2.07 -1.12; Zn -2.20 -1.40 -0.39; O -0.68 -2.42 -1.28; Zn 0.60 -1.29 -2.47; O 0.94 0.57 2.74; O 2.31 -0.24 -2.07; O -0.62 2.83 1.38; Zn 3.14 -0.96 -0.29; O -0.89 -0.05 -3.19; O 2.09 -2.55 -0.65", "formation_energy_eV": {"r²SCAN": 3.05, "HSE06": 3.38, "DD-PBE0": 4.32, "HISS": 4.33, "HSE06, relaxed": 3.42}, "of_which_the_images'_correction_in_r²SCAN_eV": 0.58, "a_lower_form_one_hop_away": {"hop": "the vacancy moves", "barrier_in_r²SCAN_eV": 0.56, "formation_energy_eV": {"r²SCAN": 1.92, "HSE06": 2.23, "DD-PBE0": 3.18, "HISS": 3.2, "HSE06, relaxed": 2.26}}}, {"charge": "+1", "starting_structures": "5, of which 2 gave electrons to the conduction band", "trapped_electrons": {"of_the_highest_filled_level": "Zn with 3 O has 23% (and gains 0.31 e), Zn with 3 O has 21% (and gains 0.30 e)", "closest_of_those_metals": "Zn–Zn at 2.76 Å, against 3.12 in the perfect film"}, "film's_change": {"furthest_move": "Zn by 1.09 Å", "move_over_0.5_Å": "4 Zn and 5 O", "bonds_broken": "2 Zn–O", "bonds_made": "7 Zn–O"}, "trapped_electrons'_Kohn–Sham_level_eV": {"r²SCAN": -0.74, "HSE06": -1.38, "DD-PBE0": -2.33, "HISS": -1.94, "HSE06, relaxed": -1.33}, "formation_energy_eV": {"r²SCAN": 3.77, "HSE06": 3.95, "DD-PBE0": 4.47, "HISS": 4.62, "HSE06, relaxed": 3.97}, "of_which_the_images'_correction_in_r²SCAN_eV": 0.18}, {"charge": "0", "starting_structures": "39, of which 8 gave electrons to the conduction band", "trapped_electrons": {"of_the_highest_filled_level": "Zn with 3 O has 21% (and gains 0.50 e), Zn with 3 O has 21% (and gains 0.55 e)", "closest_of_those_metals": "Zn–Zn at 2.44 Å, against 3.12 in the perfect film"}, "film's_change": {"furthest_move": "Zn by 0.98 Å", "move_over_0.5_Å": "4 Zn and 5 O", "bonds_broken": "3 Zn–O", "bonds_made": "6 Zn–O"}, "atoms_within_3.5_Å_xyz": "Zn -1.27 -0.87 0.02; Zn -0.24 0.72 1.55; Zn -0.99 1.19 -1.78; O 0.51 2.25 -1.36; O -0.64 -2.39 -1.30; O -2.62 0.20 -1.14; Zn 2.72 -1.00 -0.39; Zn 0.54 -1.31 -2.65; O 2.15 -0.20 -2.20; O -0.57 2.74 1.29; O 1.20 0.60 2.94; O -2.40 -1.91 1.36; O -0.92 -0.08 -3.28", "trapped_electrons'_Kohn–Sham_level_eV": {"r²SCAN": -0.41, "HSE06": -0.96, "DD-PBE0": -1.86, "HISS": -1.36, "HSE06, relaxed": -1.07}, "formation_energy_eV": {"r²SCAN": 3.58, "HSE06": 3.5, "DD-PBE0": 3.59, "HISS": 3.88, "HSE06, relaxed": 3.49}}], "level_(+2/0)_from_the_conduction_edge_eV": {"r²SCAN": 0.27, "HSE06": 0.06, "DD-PBE0": -0.36, "HISS": -0.22, "HSE06, relaxed": 0.03}, "that_level_with_the_lower_forms_one_hop_away_eV": {"r²SCAN": 0.83, "HSE06": 0.63, "DD-PBE0": 0.21, "HISS": 0.34, "HSE06, relaxed": 0.61}, "stable_charge_at_the_conduction_edge,_before_any_hop": {"r²SCAN": "+2", "HSE06": "+2", "DD-PBE0": "0", "HISS": "0", "HSE06, relaxed": "+2"}, "those_methods_agree_on_it": false, "levels_with_every_charge_at_the_chosen_site_eV": {"(+2/+1)": {"r²SCAN": 0.73, "HSE06": 0.57, "DD-PBE0": 0.15, "HISS": 0.29, "HSE06, relaxed": 0.55}, "(+1/0)": {"r²SCAN": -0.19, "HSE06": -0.45, "DD-PBE0": -0.88, "HISS": -0.74, "HSE06, relaxed": -0.48}}, "correlation_energy_U_there,_the_second_electron's_level_less_the_first's_eV": {"r²SCAN": -0.92, "HSE06": -1.02, "DD-PBE0": -1.03, "HISS": -1.04, "HSE06, relaxed": -1.03}, "notes": ["At charge 0, the film doesn't go back once the defect is undone, but in r²SCAN stays 0.08 eV over where it began.", "In DD-PBE0 and HISS, the other charge is the stable one after that hop."], "note_on_the_runs": "A run of rough relaxations has up to four, with the time of all and the steps of the longest.", "run_times": ["rough r²SCAN relaxations of a search, in our DFT code, 45 runs (149 to 150 atoms): 59 to 2,406 s each on 4 vCPUs (AMD EPYC, Intel Xeon).", "relaxations with a learned potential, and not DFT, 2 runs (149 atoms): 4 s each on one shared H100.", "r²SCAN relaxation and single point, in our DFT code, 4 runs (149 to 150 atoms): 108 to 538 s each on 8 vCPUs (AMD EPYC, Intel Xeon).", "single points in HSE06, DD-PBE0, HISS, with the search for lower states, in our DFT code, 3 runs (149 atoms): 49 to 106 s each on one H100.", "HSE06 relaxation and single point, in our DFT code, 3 runs (149 atoms): 23 to 41 s each on one H100.", "the molecule O₂ in each method, in our DFT code (2 atoms): 270 s on 8 vCPUs (AMD EPYC).", "r²SCAN force constants by finite differences, in our DFT code (150 atoms): 128 s on 8 vCPUs (AMD EPYC).", "rough r²SCAN relaxations of a search, in our DFT code (150 atoms): 8 s on one H200.", "r²SCAN relaxation and single point, in our DFT code (150 atoms): 10 s on one H200.", "single points in HSE06, DD-PBE0, HISS, with the search for lower states, in our DFT code (150 atoms): 32 s on one H200.", "HSE06 relaxation and single point, in our DFT code (150 atoms): 17 s on one H200.", "single points in r²SCAN, HSE06, DD-PBE0, HISS, with the search for lower states, in our DFT code (150 atoms): 103 s on one H200.", "single points in HSE06, with the search for lower states, in our DFT code (150 atoms): 28 s on one H200."]}